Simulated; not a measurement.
{"formula": "Mg5(BO3)3F", "space_group": "Pnma", "property": "point defect", "of": {"defect": "O vacancy", "site": ["O", "8d", 0.0079, 0.1352, 0.8112]}, "method": {"name": "r²SCAN supercell at one k-point, searched from several starting structures in PBEsol, corrected for its size, and set against HSE06's band edges", "program": "VASP 6.6.1, with our DFT code for the band edges and the permittivity, and pydefect 0.10.1 for the correction", "known_error": "Seven anion vacancies' levels were 0.6 eV from measured ones on average; formation energies were 0.5 eV off for Schottky and Frenkel pairs, nearly all in halides, and a like calculation of neutral oxygen vacancies was 0.8 eV off."}, "notes": ["Charges from +2 to −2 were calculated, in a supercell of 144 atoms whose images lie 9.1 Å apart. There, at one mean-value k-point, away from Γ, VASP relaxed eleven defect structures with PBEsol, and then, with r²SCAN, the best at each charge that the defect held. A relaxation stops, often at its first step in the second functional, once it is predicted to gain under 4 meV more in the first or 8 meV in the second, and that gain is counted. One that runs out of steps may have up to 50 meV left. The size correction (after Kumagai and Oba) uses a static permittivity of 6.5 to 7.2 by axis. Of three sites it is on the one that is lowest at a charge of +2, by 0.70 and 1.06 eV in PBEsol. Its other charges were started only there, and on another site its levels may differ. Of the five sites that O has, only three were calculated.", "The remaining notes are on the crystal's structure and ground state.", "The gap in r²SCAN is typically 20 to 30% too narrow, by our tests."], "caution": "Some of these results are doubtful; see the notes after them.", "values": {"host_band_gap_eV": 7.27, "stable_charges": [2, 0, -1], "further_charges_may_be_stable": true, "transition_levels": [{"charges": "+2/0", "above_valence_band_eV": 3.78, "below_conduction_band_eV": 3.49}, {"charges": "0/-1", "above_valence_band_eV": 6.88, "below_conduction_band_eV": 0.38}], "formation_energy_with_fermi_level_at_valence_band_top_eV": {"+2": -5.13, "+1": -1.08, "0": 2.42, "-1": 9.3, "-2": 16.58}, "formation_energy_with_fermi_level_in_mid_gap_eV": 2.14, "growth_for_these_energies": {"favours_the_defect": "most", "chemical_potentials_from_elements_at_0_K_eV": {"O": -4.58}, "in_equilibrium_with": ["solid Mg₃(BO₃)F₃ from the Materials Project", "solid B₆O from the Materials Project", "solid MgO from the Materials Project"]}, "opposite_growth": {"chemical_potentials_from_elements_at_0_K_eV": {"O": -1.1}, "in_equilibrium_with": ["O₂ gas at 1000 K and 1 bar"], "adds_to_formation_energy_eV": 3.48}, "unpaired_electrons": {"+2": 0, "0": 0, "-1": 1}, "capture_of_a_carrier": {"charge_before": 1, "captures": "electron", "zero_phonon_line_eV": 3.77, "relaxation_energy_eV": 2.53, "mean_phonon_energy_meV": 56, "huang_rhys_factor": 44.9, "classical_barrier_to_nonradiative_capture_eV": 0.15, "emission_peak_if_radiative_eV": 1.24, "emission_width_at_300_K_eV": 1.0}}, "structure": {"cell": {"a": 10.046, "b": 14.822, "c": 4.528}, "sites": [["Mg", "4c", 0.0808, 0.25, 0.0027], ["Mg", "8d", 0.1312, 0.0571, 0.4996], ["Mg", "8d", 0.1515, 0.6487, 0.4891], ["B", "4c", 0.2223, 0.25, 0.4538], ["B", "8d", 0.0743, 0.576, 0.0354], ["O", "4c", 0.2537, 0.25, 0.7486], ["O", "8d", 0.0079, 0.1352, 0.8112], ["O", "8d", 0.0542, 0.5546, 0.7431], ["O", "8d", 0.1845, 0.5455, 0.194], ["O", "8d", 0.2007, 0.171, 0.2975], ["F", "4c", 0.4427, 0.25, 0.1849]], "relaxed_in": "r²SCAN", "starting_structure": "a calculated one from the Materials Project"}, "ground_state": {"method": "r²SCAN", "program": "our DFT code", "energy_above_hull_meV_per_atom": 0, "magnetic_order": "none"}, "notes_on_the_results": {"notes": ["Aligned by the mean electrostatic potential, HSE06's valence-band top lies 0.90 eV below r²SCAN's, and its conduction-band bottom 0.21 eV above r²SCAN's, whose gap is 6.15 eV with the supercell's settings. Unless it is said below, a deep level stays put while those edges move, so its depth changes by that edge's shift.", "The level (+2/0) takes more than one electron at once (negative U), and there the charge +1 lies 0.28 eV higher.", "At a charge of +2, its nearest B (at first 1.39 Å away) moves about 0.5 Å outwards. At a charge of 0, its nearest B (at first 1.39 Å away) moves about 0.1 Å inwards. At a charge of −1, with one unpaired electron and 54% of the atoms' spin on one B, its nearest B (at first 1.39 Å away) moves about 0.25 Å inwards.", "At a charge of −2 it or the atoms near it can rearrange, but the best such structure that was found misses being stable by 0.01 eV where it comes nearest: its nearest B (at first 1.39 Å away) moves about 0.2 Å inwards.", "At a charge of +1 the defect can capture an electron from the conduction-band bottom, which frees 3.77 eV. The atoms then move, by 3.7 amu^½ Å in mass-weighted distance, and give 2.53 eV to phonons, so the emission peaks at 1.24 eV. Of that relaxation, 0.37 eV is the correction for the cell's size, mostly for the ions' polarisation beyond it. The motion and its forces are only those within the cell. By the forces that set off that motion, the phonons' mean energy is 56 meV, and so the Huang–Rhys factor is 45. That makes the band 0.89 eV wide at half its height in the cold, and 1.00 eV at 300 K. The two states' parabolas cross 0.15 eV up, which is the classical barrier to capture without light. Any error in HSE06's gap passes into these energies. This capture is at the level (+1/0), 3.50 eV above the valence-band top and 3.77 eV below the conduction-band bottom. That isn't among the levels above, since the state at a charge of +1 misses being stable by 0.28 eV where it comes nearest. In that state, with one unpaired electron and 48% of the atoms' spin on one B and one O, its nearest B (at first 1.39 Å away) moves about 0.2 Å outwards. Stiff modes rule the phonons' mean energy, so the Huang–Rhys factor is a lower bound. The electron is taken from its band's edge, though by this method it first traps itself in this crystal, by 0.73 eV, which would lower the zero-phonon line by as much. In our tests in GaN, this method's emission peaks were 0.15 to 0.9 eV too low.", "With the Fermi level at the conduction-band bottom, F on O's site and a distant vacancy of F together cost 1.6 eV less, so there this vacancy may turn into such a pair.", "F₂ and O₂ are taken as no richer than at 1000 K and 1 bar, and all else is at 0 K. With the Fermi level less than 2.56 eV above the valence-band top its energy is below zero, so it would form until it had pushed the Fermi level back.", "By this method, the last electron at a charge of −1 is bound hardly more deeply, if at all, than one that traps itself in the perfect crystal, which gains 0.73 eV with its self-interaction avoided. So it may belong or pass to the host, and that charge may not be stable. HSE06 often makes so wide a gap too narrow, by a few tenths of an eV or, in the widest, by over 2 eV, so levels may lie further from one edge or both than is given, and one just inside the true gap may be missed. The edges' error also passes into the formation energies of charged states, and of those with a shallow or localised carrier."]}, "run_times": {"this_property": ["Our DFT code, r²SCAN single point (72 atoms, 16 k-points): 11 s on 16 vCPUs (AMD EPYC).", "Our DFT code, HSE06 single point with band energies (72 atoms, 8 k-points, bands at 1 k-point): 3.1 min on 32 vCPUs (AMD EPYC).", "Our DFT code, r²SCAN single point with band energies (72 atoms, 32 k-points, bands at 4 k-points): 20 s on 16 vCPUs (AMD EPYC).", "Our DFT code, r²SCAN DFPT Γ-point phonons, permittivity and Born charges with their ground state (72 atoms, 16 k-points, further k-points of its own for the field's response): 5.1 min on 16 vCPUs (AMD EPYC).", "pydefect, finite-size charge corrections, 15 runs: 3 to 4 s each on 4 vCPUs (AMD EPYC), summing to 47 s.", "Its runs, timed or not, include those on the perfect crystal, and any on an element, but not those behind its hull of competing phases."]}}